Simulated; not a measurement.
{"formula": "Ga8As7P", "space_group": "F-43m", "property": "point defect", "of": {"defect": "O on P's site"}, "method": {"name": "r²SCAN supercell at one k-point, searched from several starting structures in PBEsol, corrected for its size, and set against HSE06's band edges", "program": "VASP 6.6.1, with our DFT code for the band edges and the permittivity, and pydefect 0.10.1 for the correction", "known_error": "Twenty donors' levels were 0.15 eV from measured ones on average, but the seven deeper than 0.1 eV were 0.4 off and the worst 1.4; formation energies were 0.5 eV off for Schottky and Frenkel pairs, nearly all in halides, and a like calculation of neutral oxygen vacancies was 0.8 eV off."}, "notes": ["Charges from +1 to −1 were calculated, in a supercell of 64 atoms whose images lie 11.3 Å apart. There, at one mean-value k-point, away from Γ, VASP relaxed seven defect structures with PBEsol, and then, with r²SCAN, the best at each charge that the defect held. A relaxation stops, often at its first step in the second functional, once it is predicted to gain under 4 meV more in the first or 8 meV in the second, and that gain is counted. One that runs out of steps may have up to 50 meV left. The size correction (after Kumagai and Oba) uses a static permittivity of 13.2.", "O₂ is taken as no richer than at 1000 K and 1 bar, and all else is at 0 K.", "Only the nearest neighbours are listed, so longer bonds may be left out.", "The remaining notes are on the crystal's structure and ground state.", "The gap in r²SCAN is typically 20 to 30% too narrow, by our tests."], "caution": "Some of these results are doubtful; see the notes after them.", "structure": {"cell": {"a": 11.278}, "sites": [["Ga", "16e", 0.1251, 0.1251, 0.1251], ["Ga", "16e", 0.6227, 0.6227, 0.6227], ["As", "4a", 0, 0, 0], ["As", "24g", -0.0001, 0.25, 0.25], ["P", "4b", 0.5, 0.5, 0.5]], "relaxed_in": "r²SCAN", "starting_structure": "an ordered model of a disordered alloy, made by putting other elements into a structure from the Materials Project or the Crystallography Open Database and relaxing it with the learned potential PET-OMat"}, "values": {"host_band_gap_eV": 1.49, "stable_charges": [1, 0, -1], "transition_levels": [{"charges": "+1/0", "above_valence_band_eV": 0.73, "below_conduction_band_eV": 0.76}, {"charges": "0/-1", "above_valence_band_eV": 1.01, "below_conduction_band_eV": 0.48}], "formation_energy_with_fermi_level_at_valence_band_top_eV": {"+1": 1.83, "0": 2.56, "-1": 3.57}, "formation_energy_with_fermi_level_in_mid_gap_eV": 2.56, "growth_for_these_energies": {"favours_the_defect": "most", "chemical_potentials_from_elements_at_0_K_eV": {"O": -3.54, "P": -1.05}, "in_equilibrium_with": ["solid GaAs from the Materials Project", "solid GaO from our own calculations"]}, "unpaired_electrons": {"+1": 0, "0": 1, "-1": 0}, "capture_of_a_carrier": {"charge_before": 1, "captures": "electron", "zero_phonon_line_eV": 0.76, "relaxation_energy_eV": 0.06, "mean_phonon_energy_meV": null, "huang_rhys_factor": null, "classical_barrier_to_nonradiative_capture_eV": null, "emission_peak_if_radiative_eV": 0.7, "emission_width_at_300_K_eV": 0.13}}, "ground_state": {"method": "r²SCAN", "program": "our DFT code", "energy_above_hull_meV_per_atom": 3, "magnetic_order": "none"}, "notes_on_the_results": {"notes": ["Aligned by the mean electrostatic potential, HSE06's valence-band top lies 0.17 eV below r²SCAN's, and its conduction-band bottom 0.24 eV above r²SCAN's, whose gap is 1.08 eV with the supercell's settings. Unless it is said below, a deep level stays put while those edges move, so its depth changes by that edge's shift.", "At a charge of +1, it has 4 Ga at 2.18 to 2.23 Å, where P had 4 Ga at 2.40 Å. At a charge of 0, with one unpaired electron and 39% of the atoms' spin on three Ga and one O, it has 4 Ga at 2.14 to 2.19 Å, where P had 4 Ga at 2.40 Å. At a charge of −1, it has 4 Ga at 2.09 to 2.16 Å, where P had 4 Ga at 2.40 Å.", "These energies put the crystal 3 meV per atom above its competing phases of other formulas, which is within the functional's error, so it is taken as level with them, which narrows the chemical potentials' range or fixes them.", "At a charge of +1 the defect can capture an electron from the conduction-band bottom, which frees 0.76 eV. The atoms then move, by 1.1 amu^½ Å in mass-weighted distance, and give 0.06 eV to phonons, so the emission peaks at 0.70 eV. They relax too little within the cell for the phonons' energy to be told from noise, but by a classical estimate the band is 0.13 eV wide at half its height at 300 K. As it came, that energy is 28 meV, for a Huang–Rhys factor of 2.1, which is only for information. The two states' parabolas cross 2.0 eV up, which is the classical barrier to capture without light. Any error in HSE06's gap passes into these energies. With so little relaxation the barrier can't be told from noise either. In our tests in GaN, this method's emission peaks were 0.15 to 0.9 eV too low."]}, "run_times": {"this_property": ["Our DFT code, r²SCAN single point (16 atoms, 3×3×3 k-mesh): 8 s on 4 vCPUs (AMD EPYC).", "Our DFT code, HSE06 single point (16 atoms, 4×4×4 k-mesh): 50 s on 16 vCPUs (AMD EPYC).", "Our DFT code, r²SCAN single point with band energies (16 atoms, 4×4×4 k-mesh, bands at 4 k-points): 12 s on 4 vCPUs (AMD EPYC).", "Our DFT code, r²SCAN DFPT Γ-point phonons, permittivity and Born charges with their ground state (16 atoms, 4×4×4 k-mesh, 7×7×7 k-mesh for the density and further k-points of its own for the field's response): 97 s on 16 vCPUs (AMD EPYC).", "pydefect, finite-size charge corrections, 8 runs: 2 s each on 4 vCPUs (Intel Xeon), summing to 16 s.", "Its runs, timed or not, include those on the perfect crystal, and any on an element, but not those behind its hull of competing phases."]}}